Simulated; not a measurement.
{"formula": "CaTeO4", "space_group": "P2/c", "property": "Bader charges", "method": {"name": "r²SCAN, with Bader's analysis of the density", "program": "our DFT code", "known_error": "In our tests on over 100 crystals, our DFT code's and VASP's mean charges of an element differed by 0.01 e in the median, and by about 0.3 e at most, in perchlorates, where our DFT code's match a calculation with all the electrons."}, "notes": ["A Bader charge is not an oxidation state: in a salt it's usually smaller, and in an alloy it also counts how the atoms share the space.", "Our own script averages the atoms' charges, and gives any maximum of the density on a bond between two like atoms of a non-metal or metalloid to those atoms.", "The values leave out spin–orbit coupling.", "The remaining notes are on the crystal's structure and ground state.", "The gap in r²SCAN is typically 20 to 30% too narrow, by our tests."], "structure": {"cell": {"a": 5.188, "b": 5.836, "c": 5.226, "beta": 94.05}, "sites": [["Ca", "2e", 0, 0.177, 0.25], ["Te", "2f", 0.5, 0.6588, 0.25], ["O", "4g", 0.2549, 0.1363, 0.6213], ["O", "4g", 0.3016, 0.406, 0.0548]], "relaxed_in": "r²SCAN", "starting_structure": "a guess, made by putting other elements into another crystal's structure, and relaxing or resizing it with learned potentials"}, "values": {"mean_charges_e": {"Ca": 1.65, "Te": 3.39, "O": -1.26}, "mean_basin_volumes_Å3": {"Ca": 11.7, "Te": 9.0, "O": 14.6}}, "ground_state": {"method": "r²SCAN", "program": "our DFT code", "energy_above_hull_meV_per_atom": 30, "magnetic_order": "none"}, "notes_on_the_results": {"notes": ["The remaining notes are on the crystal's structure and ground state.", "The crystal lies 30 meV per atom above another structure of this formula, one from the Materials Project in space group Pbcn."]}, "run_times": {"this_property": ["Our DFT code, r²SCAN single point with Bader charges (12 atoms, 240 k-points): 29 s on 4 vCPUs (AMD EPYC)."]}}